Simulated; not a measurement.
{"formula": "VSbO4", "space_group": "Pnna", "property": "band gap", "method": {"name": "HSE06, without phonons or spin–orbit coupling, but for the values that name the coupling", "program": "dft", "known_error": "In our tests on 25 oxides of early transition metals to which it gave 2 to 4 eV, HSE06 missed the measured gap, mostly an edge of absorption, by 0.4 eV on average, and was usually too wide."}, "notes": ["HSE06's band edges were sought on its k-mesh, at points where the ground state's bands lie at or near their edges, and where its own levels pointed to a narrower gap. So a place that symmetry doesn't fix is usually taken from those bands, and is only rough.", "The change that spin–orbit coupling makes to the gap is from HSE06 made self-consistent with it.", "Coordinates of k are in the reciprocal axes of the conventional cell."], "caution": "The crystal's structure or ground state is in some doubt; see the notes after the results.", "structure": {"cell": {"a": 5.531, "b": 11.317, "c": 4.79}, "sites": [["V", "4d", 0.1555, 0.25, 0.25], ["Sb", "4c", 0.25, 0, 0.7019], ["O", "8e", 0.0789, 0.0986, 0.4105], ["O", "8e", 0.1602, 0.7021, 0.4982]], "relaxed_in": "r²SCAN", "starting_structure": "a guess, made by putting other elements into another crystal's structure, and relaxing or resizing it with learned potentials"}, "values": {"band_gap_eV": 2.38, "gap_type": "indirect", "valence_top_at": "Γ", "conduction_bottom_at": "near k = (0.5, 0.11, 0.5)", "least_direct_gap_eV": 2.51, "least_direct_gap_at": "Γ", "band_gap_with_spin_orbit_eV": 2.38, "least_direct_gap_with_spin_orbit_eV": 2.51}, "ground_state": {"method": "r²SCAN", "program": "dft", "energy_above_hull_meV_per_atom": 22, "band_gap_eV": 1.62, "band_gap_with_spin_orbit_eV": 1.61, "magnetic_order": "none"}, "notes_on_the_results": {"notes": ["The remaining notes are on the crystal's structure and ground state.", "The crystal lies 22 meV per atom above another structure of this formula, one from the Materials Project in space group I4_1md."]}, "run_times": {"this_property": ["HSE06 single point with band energies, 2 runs (24 atoms, bands at 2 k-points): 25 s (18 k-points) and 53 s (32 k-points) on 16 vCPUs (AMD EPYC).", "HSE06+SOC single point with band energies (24 atoms, 18 k-points, bands at 2 k-points): 91 s on 32 vCPUs (AMD EPYC).", "Together these used 69 vCPU-minutes."]}}